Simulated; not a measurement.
{"formula": "SrCO3", "space_group": "Pnma", "property": "point defect", "of": {"defect": "Na on Sr's site"}, "method": {"name": "HSE06 supercell at one k-point, with the atoms held where r²SCAN left them after a search in PBEsol, and corrected for its size", "program": "VASP 6.6.1, with our DFT code for the band gap and the permittivities, and pydefect 0.10.1 for the correction", "known_error": "Only two deep acceptors' levels were checked, which were 0.06 and 0.13 eV deeper than measured; it binds localised holes less deeply than our study in r²SCAN, by up to 2 eV in the widest gaps."}, "notes": ["Charges from +1 to −1 were calculated, in a supercell of 80 atoms whose images lie 10.3 Å apart. There, at one mean-value k-point, away from Γ, VASP relaxed eight defect structures with PBEsol, and then, with r²SCAN, the best at each charge that the defect held. A relaxation stops, often at its first step in the second functional, once it is predicted to gain under 4 meV more in the first or 8 meV in the second, and that gain is counted. One that runs out of steps may have up to 50 meV left. The size correction (after Kumagai and Oba) uses a static permittivity of 6.3 to 7.9 by axis.", "Only the nearest neighbours are listed, so longer bonds may be left out.", "The remaining notes are on the crystal's structure and ground state.", "The gap in r²SCAN is typically 20 to 30% too narrow, by our tests."], "caution": "Some of these results are doubtful; see the notes after them.", "values": {"host_band_gap_eV": 6.44, "stable_charges": [0, -1], "further_charges_may_be_stable": true, "transition_levels": [{"charges": "0/-1", "above_valence_band_eV": null, "below_conduction_band_eV": null}]}, "structure": {"cell": {"a": 5.987, "b": 5.114, "c": 8.434}, "sites": [["Sr", "4c", 0.2434, 0.25, 0.0837], ["C", "4c", 0.087, 0.25, 0.7416], ["O", "4c", 0.0963, 0.25, 0.5894], ["O", "8d", 0.0876, 0.0321, 0.8183]], "relaxed_in": "r²SCAN", "starting_structure": "a measured one from the Crystallography Open Database"}, "ground_state": {"method": "r²SCAN", "program": "our DFT code", "energy_above_hull_meV_per_atom": 0, "magnetic_order": "none"}, "notes_on_the_results": {"notes": ["VASP then ran HSE06 on two of the defect's structures and on the perfect cell, with the atoms held. Those are the states that were stable in r²SCAN or might become so, and the hybrid hasn't tested any other charge. The valence-band top is the perfect cell's highest level, moved by r²SCAN's step from its k-point to the true top, and the gap of 6.4 eV is HSE06's by our DFT code.", "As the Fermi level rises through the gap, the defect's charge goes from 0 to −1. (0/−1) isn't settled: at a charge of 0, the study in r²SCAN, with self-interaction taken out, traps its hole, and the hybrid binds it less than that study does, and by under 0.6 eV if at all, on a structure from that study. It isn't known whether the defect can turn positive.", "Counting from the valence-band top, the study from r²SCAN's energies, in the same gap, has (0/−1) at 1.67 eV. That study's energy at a charge of 0 isn't plain r²SCAN's, whose self-interaction tends to spread a carrier. The trapped hole's energy is taken from its orbital, as calculated in the same structure without that carrier.", "At a charge of −1, it has 9 O at 2.61 to 2.81 Å and 3 C at 3.05 to 3.08 Å, where Sr had 9 O at 2.57 to 2.73 Å and 3 C at 3.05 Å.", "With self-interaction taken out, the study in r²SCAN traps a hole 1.67 eV from the valence-band top, at a charge of 0. Methods can differ by half an eV or more on such a carrier, even on one structure.", "These further numbers aren't settled. A state at a charge of 0 isn't counted, since a carrier is bound less than in r²SCAN with its self-interaction taken out. If it is counted, then by HSE06's own states, at 0 and −1, (0/−1) lies 0.58 eV above the valence-band top.", "No starting structure put a second hole into the first one's distortion, so a state with two may lie lower than any here, which would deepen its level or add one.", "HSE06 often makes so wide a gap too narrow, by a few tenths of an eV or, in the widest, by over 2 eV, so levels may lie further from one edge or both than is given, and one just inside the true gap may be missed."]}, "run_times": {"this_property": ["Our DFT code, r²SCAN single point (20 atoms, 36 k-points): 4 s on 4 vCPUs (AMD EPYC).", "Our DFT code, HSE06 single point with band energies (20 atoms, 24 k-points, bands at 1 k-point): 35 s on 16 vCPUs (Intel Xeon).", "Our DFT code, r²SCAN single point with band energies (20 atoms, 90 k-points, bands at 4 k-points): 10 s on 4 vCPUs (AMD EPYC).", "Our DFT code, r²SCAN DFPT Γ-point phonons, permittivity and Born charges with their ground state (20 atoms, 36 k-points, further k-points of its own for the field's response): 32 s on 16 vCPUs (AMD EPYC).", "pydefect, finite-size charge corrections, 17 runs: 2 to 6 s each on 4 vCPUs, summing to 44 s.", "Its runs, timed or not, include those on the perfect crystal, and the semilocal search for the defect's structures."]}}